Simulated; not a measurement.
{"formula": "Mg2VN3", "space_group": "Cmc2_1", "property": "point defect", "of": {"defect": "Mg on V's site"}, "method": {"name": "r²SCAN supercell at one k-point, searched from several starting structures in PBEsol, relaxed in VASP, given its energies by single points in our DFT code, corrected for its size, and set against HSE06's band edges", "program": "VASP 6.6.1 for the supercells' structures, with our DFT code for their energies, our DFT code for the band edges and the permittivity, our DFT code for the search for higher spins, and pydefect 0.10.1 for the correction", "known_error": "This sort of defect wasn't checked systematically, but donors' levels deeper than 0.1 eV were 0.4 eV from measured ones on average, and anion vacancies' 0.6 eV, and localised holes were up to 0.8 eV too deep; formation energies were 0.5 eV off for Schottky and Frenkel pairs, nearly all in halides, and a like calculation of neutral oxygen vacancies was 0.8 eV off. All those tests but the oxygen vacancies' had VASP's energies for the supercells, and not our DFT code's. For those energies the cells weren't relaxed again in our DFT code, which would usually change the energies only slightly. A capture's relaxation and emission peak are more sensitive to that."}, "notes": ["Charges from +3 to −3 were calculated, in a supercell of 72 atoms whose images lie 9.8 Å apart. There, at one mean-value k-point, away from Γ, VASP relaxed 32 defect structures with PBEsol, and then, with r²SCAN, the best at each charge that the defect held. A relaxation stops, often at its first step in the second functional, once it is predicted to gain under 4 meV more in the first or 8 meV in the second, and that gain is counted. One that runs out of steps may have up to 50 meV left. The size correction (after Kumagai and Oba) uses a static permittivity of 10.4 to 14.4 by axis.", "N₂ is taken as no richer than at 1000 K and 1 bar, and all else is at 0 K.", "The remaining notes are on the crystal's structure and ground state.", "The gap in r²SCAN is typically 20 to 30% too narrow, by our tests."], "values": {"host_band_gap_eV": 3.06, "stable_charges": null, "transition_levels": [{"charges": "+3/+2", "above_valence_band_eV": null, "below_conduction_band_eV": null}, {"charges": "+2/+1", "above_valence_band_eV": null, "below_conduction_band_eV": null}, {"charges": "+1/-2", "above_valence_band_eV": null, "below_conduction_band_eV": null}, {"charges": "-2/-3", "above_valence_band_eV": null, "below_conduction_band_eV": null}], "formation_energy_with_fermi_level_at_valence_band_top_eV": {"+3": null, "+2": null, "+1": null, "0": null, "-1": null, "-2": 7.79, "-3": 10.0}, "formation_energy_with_fermi_level_in_mid_gap_eV": null, "growth_for_these_energies": {"favours_the_defect": "most", "chemical_potentials_from_elements_at_0_K_eV": {"Mg": -0.85, "V": -2.17}, "in_equilibrium_with": ["N₂ gas at 1000 K and 1 bar", "solid Mg₃N₂ from the Materials Project"]}, "opposite_growth": {"chemical_potentials_from_elements_at_0_K_eV": {"Mg": -0.36, "V": -0.94}, "in_equilibrium_with": ["solid VN from the Materials Project"], "adds_to_formation_energy_eV": 0.74}, "unpaired_electrons": {"+3": null, "+2": null, "+1": null, "-2": 1, "-3": 0}}, "structure": {"cell": {"a": 9.849, "b": 5.788, "c": 5.05}, "sites": [["Mg", "8b", 0.1648, 0.1661, 0], ["V", "4a", 0, 0.3361, 0.4943], ["N", "4a", 0, 0.3641, 0.1296], ["N", "8b", 0.1484, 0.1839, 0.5824]], "relaxed_in": "r²SCAN", "starting_structure": "a calculated one from the Materials Project"}, "ground_state": {"method": "r²SCAN", "program": "our DFT code", "energy_above_hull_meV_per_atom": 0, "magnetic_order": "none"}, "notes_on_the_results": {"notes": ["Aligned by the mean electrostatic potential, HSE06's valence-band top lies 0.51 eV below r²SCAN's, and its conduction-band bottom 0.38 eV above r²SCAN's, whose gap is 2.17 eV with the supercell's settings. Unless it is said below, a deep level stays put while those edges move, so its depth changes by that edge's shift.", "The formation energies and levels are from single points in our DFT code with r²SCAN, at the same k-point, on the structures that VASP relaxed: the perfect cell's and the defect's at charges of +3, +2, +1, 0, −1, −2 and −3, and also as the trapped hole distorts it. The elements' energies are our DFT code's too, as the chemical potentials are. The structures, the spins, the orbitals that decide which states count and the relaxation that follows a capture are VASP's. So are r²SCAN's own gap and band edges above.", "The level (+1/−2) isn't settled, since if the localised hole comes out too deep, it comes out too near the valence band. At the level (−2/−3) the hole is localised on a pair of N that were 3.33 Å apart. Its energy is taken from the orbital that it empties, in the distorted cell with that orbital filled, since r²SCAN would spread it out, and moves with the valence-band top from r²SCAN to HSE06.", "At a charge of −3, it has 4 N at 1.96 to 2.09 Å, where V had 4 N at 1.76 to 1.86 Å. At a charge of +1, with two unpaired electrons and 85% of the atoms' spin on two N, it has 4 N at 1.91 to 2.12 Å, where V had 4 N at 1.76 to 1.86 Å, and lies 0.4 Å off the site, and one N atom has moved 1.6 Å off its site, and two N have formed a bond of 1.32 Å. At a charge of +2, with one unpaired electron and 82% of the atoms' spin on two N, it has 4 N at 1.87 to 2.18 Å, where V had 4 N at 1.76 to 1.86 Å, and lies 0.5 Å off the site, and one N atom has moved 1.5 Å off its site, and two N have formed a bond of 1.20 Å. At a charge of +3, it has 4 N at 2.02 to 2.45 Å, where V had 4 N at 1.76 to 1.86 Å (of which 2 N are now 2.57 to 2.91 Å away), and lies 1.6 Å off the site, and one N atom has moved 1.3 Å off its site, and two N have formed a bond of 1.13 Å. At a charge of −2 the defect has the localised hole. It is shared by two N, which close from 3.33 to 3.21 Å and hold 40% and 35% of its orbital.", "Where a closed shell's last filled and first empty orbitals lay close in energy and were at least partly localised, our DFT code relaxed it in r²SCAN both without spin and as a triplet. For the charge of +1, where they lay 0.57 eV apart, the triplet was then relaxed in VASP too, and there it lies 0.46 eV lower than the closed shell, and so takes its place. No state with opposed spins and no net moment was sought.", "The size correction reaches 1.6 eV, so the energy at a charge of −3 is less sure. Each charge's spin was chosen at a k-point that splits degenerate levels, and in PBEsol unless another came close there or a triplet was run as above, so a higher one may be the true one. This Mg has no valence electron left to give once the defect's charge is −3, so at +3 the further holes are on the host's atoms. Only the nearest neighbours are listed, so longer bonds may be left out. HSE06 often makes so wide a gap too narrow, by a few tenths of an eV or, in the widest, by over 2 eV, so levels may lie further from one edge or both than is given, and one just inside the true gap may be missed. The edges' error also passes into the formation energies of charged states, and of those with a shallow or localised carrier.", "With two or more holes, this defect may have a lower structure than the search found, since the atoms around it can then bond or move in more ways than were tried. So the values that this is likeliest to change aren't given, and the others are for the structures that were found."]}, "run_times": {"this_property": ["Our DFT code, r²SCAN single point, 10 runs: from 5 s (12 atoms, 72 k-points) to 52 s (72 atoms, 1 k-point, spin-polarised, charged cell) on 4 vCPUs (Intel Xeon), summing to 4.7 min.", "Our DFT code, HSE06 single point with band energies (12 atoms, 64 k-points, bands at 4 k-points): 47 s on 16 vCPUs (Intel Xeon).", "Our DFT code, r²SCAN single point with band energies (12 atoms, 126 k-points, bands at 4 k-points): 15 s on 4 vCPUs (Intel Xeon).", "Our DFT code, r²SCAN DFPT Γ-point phonons, permittivity and Born charges with their ground state (12 atoms, 96 k-points, further k-points of its own for the field's response): 87 s on 4 vCPUs (Intel Xeon Platinum 8175M).", "pydefect, finite-size charge corrections, 46 runs: 2 to 4 s each on 4 vCPUs, summing to 1.8 min.", "Our DFT code, r²SCAN relaxation of a supercell's atoms, to compare its spins, 2 runs (72 atoms, 1 k-point): 48 s (3 steps) and 2.6 min (spin-polarised, 5 steps) on 4 vCPUs (Intel Xeon).", "Our DFT code, r²SCAN single point with band energies (12 atoms, 126 k-points, bands at 16 k-points): 13 s on 4 vCPUs (Intel Xeon).", "Its runs, timed or not, include those on the perfect crystal, and any on an element, but not those behind its hull of competing phases."]}}